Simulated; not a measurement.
{"subject": "wurtzite CdS with Br on 1.39% of the S sites (2.8×10²⁰ cm⁻³)", "series": ["Dopants on 1.39% of the S sites of wurtzite CdS (2.8×10²⁰ cm⁻³)", "Br on S in wurtzite CdS"], "host": {"name": "wurtzite CdS", "space_group": "P6_3mc", "conventional_vectors_ang": {"a": [2.072, 3.588, 0.0], "b": [2.072, -3.588, 0.0], "c": [0.0, 0.0, -6.736]}, "about": "Its lattice was relaxed beforehand in our DFT code, with r²SCAN+rVV10.", "conduction_edge_at": "Γ", "valence_edge_at": "Γ"}, "cell": {"about": "One neutral dopant in a periodic cell with the undoped lattice, so the dopants form an ordered array, all of them substitutional, with no pairs, clusters or compensating defects. It doesn't show whether so much can be dissolved, or how much of it would be active in a real sample. In particular, one neutral dopant can't form a negative DX centre by taking another's electron.", "formula": "Cd72S71Br", "nearest_dopants_apart_ang": 14.4, "vectors_ang": [[0.0, 14.354, 0.0], [-12.431, 7.177, 0.0], [0.0, 0.0, 20.208]]}, "structure": {"method": "r²SCAN in VASP 6.6.1 (our patched build), on a k-mesh of 3×3×3, through Γ, with our own optimiser. PBEsol first relaxed 6 starts with no symmetry in a cell of 72 atoms: the dopant on its site, with its neighbours moved out or in, with a bond broken in either of two ways, and shaken. r²SCAN then relaxed the lowest few there, each with the symmetry that it nearly had, and the best once more with no symmetry and a bond stretched. The lowest, and up to three others that might be lower at this concentration, were then relaxed in this cell. A form with less symmetry is taken only if it's lower by about 0.03 eV. In r²SCAN, a dopant whose valence differs from the replaced atom's began with a moment, and unless one is given lost it, or was lower without it. A hybrid's own relaxation, which wasn't run, might trap a carrier that this leaves free.", "site": "S site, beside 4 Cd", "point_group": "3m", "keeps_the_site's_symmetry": true, "dopant's_move_ang": 0.01, "bonds_ang": ["Cd 2.837", "Cd 2.837", "Cd 2.837", "Cd 2.864"], "the_replaced_atom's_bonds_ang": ["Cd 2.532", "Cd 2.532", "Cd 2.532", "Cd 2.538"], "atoms_near_the_dopant_ang": ["Br 0.000 0.000 0.000", "Cd 0.000 2.677 0.939", "Cd -2.318 -1.339 0.939", "Cd 2.318 -1.339 0.939", "Cd 0.000 0.000 -2.864", "S 0.000 2.432 -3.366", "S -2.106 -1.216 -3.366", "S 2.106 -1.216 -3.366", "S -2.107 3.598 -0.005", "S 4.169 0.026 -0.005", "S 2.107 3.598 -0.005", "S -2.062 -3.623 -0.005", "S -4.169 0.026 -0.005", "S 2.063 -3.624 -0.005", "S 0.000 2.400 3.413", "S -2.078 -1.200 3.413", "S 2.078 -1.200 3.413"]}, "lattice_strain": {"method": "r²SCAN in VASP 6.6.1 (our patched build): the doped cell's stress, less the undoped cell's and corrected for the plane waves' cutoff and the forces left on its atoms, over the host's stiffness. This is the strain that would free the cell, to first order, averaged over the dopant's orientations. It includes the free carriers' own effect. The bands below are at the undoped lattice, and the gap's further change is the undoped host's under this strain, in r²SCAN.", "known_error": "Against measured lattices, for 17 dopants in Si, Ge, diamond, GaAs, GaSb and two oxides, the median error in the strain over the dopants' density was 0.25 Å³, or 9%, with every sign right, which passed our check. In those oxides, Nb's in SrTiO₃ was 1% too large, and Sn's in In₂O₃ 37% too small. It has no layered host.", "mean_linear_strain_percent": 0.187, "by_axis_percent": {"across c": 0.157, "along c": 0.245}, "linear_strain_over_the_dopants'_density_ang3": 6.73, "gap's_further_change_eV": -0.015}, "bands": {"method": "Each method is a self-consistent run in VASP 6.6.1 (our patched build) on the structure above, with a Gaussian smearing of 0.08 eV and no spin–orbit coupling. Our own script unfolds its orbitals by projecting them on the host's Bloch states. A doped cell's band edge is where most of the weight of the host's edge state has gone, so the dopant's own states may lie in the gap beyond it. Where the dopant splits degenerate states, an edge or valley is the mean of those that fold onto one k-point of the cell. Changes are from the same cell with no dopant, and an edge's own shift is against the mean potential at the cores of the host's atoms beyond the dopant's neighbours. A share on an atom is that of the weight within all the atoms' spheres. Carriers count as free where over half of their orbital (or 35%, if that gives a whole number of them) lies on the host's few states nearest the edge, or nearly all on its nearest dozen, and the edge itself holds some. Two filled orbitals that share one such state evenly count as one. The plane waves reach 330 eV, with the PAW files Br_GW, Cd_GW and S_GW. The undoped host's Fermi surface for that many carriers comes from fine k-meshes of its primitive cell, in the same method, at 0 K, and gives the rigid bands' values. The unfolded band's shift and slope at one pair of k-points then give the values with the dopant, and those with the same carriers in a uniform background in its place. Those points lie away from the array's Bragg planes, on HSE06's surface for the nearest of 0.5, 1, 2 or 3 carriers in the cell. An ordered array also slows an orbital just by mixing in the host's states that it folds nearby, as a random alloy wouldn't. So the slope is divided by that which the same mixture of up to 14 of the nearest would have in the rigid bands. The Fermi level and the edges keep the array's repulsion between those states, except among nearly level ones, whose mean is taken. The optical mass is ne²/ε₀ωp², with ωp unscreened, so a measured plasma edge lies lower by about √ε∞. It has no enhancement by phonons. None of these functionals has the carriers' dynamical screening, which narrows a real doped crystal's gap, and only the hybrid has part of their exchange. The absorption edge is the lowest vertical transition that the carriers don't block, whether or not it's allowed, with no excitons or band tails. The band that holds no carriers is taken to shift as its edge does. The array folds host states near the conduction edge onto each other, and the dopant's self-consistent potential mixes them. The scattering potential is the root-mean-square matrix element between those that first become nearly level, about 0.46 eV from the edge and 0.31 Å⁻¹ apart, times the cell's volume. Where a second band is nearly level at the same wavevector, the mean includes the element with it too, which may be zero by symmetry. In the Born approximation the rate of scattering between them goes as its square. It isn't a mobility, and says nothing of scattering between other states. It's left out where the dopant mixes them strongly with further levels.", "known_error": "The masses missed our check against measured plasma energies: for 10 pairs of host and dopant, HSE06's median error was 32%, and the meta-GGAs' 19 to 34%. In HSE06, Mo in In₂O₃ got no mass, and counts as a miss. P in Ge was within 1%, Sn in In₂O₃ about 10% too light, C in GaAs 45% too heavy, and Nb in SrTiO₃ 65% too light. Two labs' masses for Al in ZnO themselves differ by a factor of 1.8. The rise of the absorption edge, or of the Fermi level over the valence edge, missed our check: for 10 donors in oxides and GaN, HSE06's was always above the measured one, by a median of 0.24 eV, or 82%, and the meta-GGAs' by 0.23 to 0.29 eV. It had the right order in 39 of the 41 pairs of one lab's samples that differ by over 0.05 eV. The gap's narrowing by carriers missed our check: for Si in β-Ga₂O₃ and Zn in GaAs, HSE06 gave only about 12% of that inferred from measurements, and the meta-GGAs about 5%. In our tests on F in ZnO and Al in Si, a cutoff of 620 eV with finer grids moved the meta-GGAs' change of gap, Fermi level and mass by at most 1%. For Al in 54 atoms of Si, a finer k-mesh moved HSE06's by 3%, 1% and under 1%. The array's shape matters. For 147 dopants in two shapes of cell, scaled to one concentration, r²SCAN's change of gap differed by a median of 0.012 eV (28% of it), and for one in ten by over 0.04 eV, or more than its own size. Between two shapes of cell, for 120 donors and acceptors in r²SCAN, the dopant's effect on the Fermi level differed by a median of 0.006 eV (2% of its depth), and for one in ten by over 0.04 eV (9%). Its effect on the mass differed by under 4% of the mass for nine in ten.", "r²SCAN, a meta-GGA": {"k_mesh": "3×3×3, through Γ", "spin": "It was run without spin.", "outcome": "Each dopant gives 1 free electron to the host's conduction band, or 2.8×10²⁰ cm⁻³.", "undoped_gap_eV": 1.659, "gap_change_eV": -0.01, "conduction_edge": {"shift_eV": -0.028, "weight_kept_percent": 99, "on_the_dopant_percent": 0.4}, "valence_edge": {"shift_eV": -0.018, "weight_kept_percent": 98, "on_the_dopant_percent": 0.1, "split_between": [{"shift_eV": -0.249, "weight_percent": 8}, {"shift_eV": 0.002, "weight_percent": 90}]}, "free_electrons": {"with_the_dopant": {"fermi_level_above_the_conduction_edge_eV": 0.675, "fermi_level_above_the_valence_edge_eV": 2.324, "absorption_edge's_rise_eV": 0.753, "optical_mass_in_electron_masses": 0.305, "unscreened_plasma_energy_eV": 1.12}, "undoped_in_a_uniform_background": {"gap_change_eV": -0.008, "fermi_level_above_the_conduction_edge_eV": 0.68, "absorption_edge's_rise_eV": 0.76, "optical_mass_in_electron_masses": 0.304, "unscreened_plasma_energy_eV": 1.12}, "undoped_with_rigid_bands": {"fermi_level_above_the_conduction_edge_eV": 0.679, "absorption_edge's_rise_eV": 0.767, "optical_mass_in_electron_masses": 0.304, "optical_mass_by_axis": {"across c": 0.314, "along c": 0.286}, "unscreened_plasma_energy_eV": 1.12, "states_at_the_fermi_level_per_eV_cm3": 8.2e+20}, "rigid_bands'_change_with_spin_orbit_coupling": {"fermi_level's_depth_eV": -0.001, "optical_mass_percent": 0}}, "band_at_the_fermi_surface": {"slope_over_the_undoped_band's": 1.0, "with_only_the_seven_nearest_put_down_to_the_array": 1.0, "with_the_array's_own_slowing": 0.99, "weight_kept_percent": 99, "on_the_dopant_percent": 0.6, "mostly_in_its_shell": "s", "on_the_replaced_atom_when_undoped_percent": 0.7}, "scattering_potential_for_electrons_eV_ang3": 130.0}, "TASK, a meta-GGA made for band gaps": {"k_mesh": "3×3×3, through Γ", "spin": "It was run without spin.", "outcome": "Each dopant gives 1 free electron to the host's conduction band, or 2.8×10²⁰ cm⁻³.", "undoped_gap_eV": 2.785, "gap_change_eV": -0.029, "conduction_edge": {"shift_eV": -0.045, "weight_kept_percent": 99, "on_the_dopant_percent": 0.4}, "valence_edge": {"shift_eV": -0.016, "weight_kept_percent": 98, "on_the_dopant_percent": 0.1, "split_between": [{"shift_eV": -0.254, "weight_percent": 8}, {"shift_eV": 0.005, "weight_percent": 90}]}, "free_electrons": {"with_the_dopant": {"fermi_level_above_the_conduction_edge_eV": 0.568, "fermi_level_above_the_valence_edge_eV": 3.325, "absorption_edge's_rise_eV": 0.628, "optical_mass_in_electron_masses": 0.332, "unscreened_plasma_energy_eV": 1.07}, "undoped_in_a_uniform_background": {"gap_change_eV": -0.025, "fermi_level_above_the_conduction_edge_eV": 0.574, "absorption_edge's_rise_eV": 0.638, "optical_mass_in_electron_masses": 0.33, "unscreened_plasma_energy_eV": 1.08}, "undoped_with_rigid_bands": {"fermi_level_above_the_conduction_edge_eV": 0.571, "absorption_edge's_rise_eV": 0.66, "optical_mass_in_electron_masses": 0.331, "optical_mass_by_axis": {"across c": 0.345, "along c": 0.305}, "unscreened_plasma_energy_eV": 1.07, "states_at_the_fermi_level_per_eV_cm3": 8.9e+20}}, "band_at_the_fermi_surface": {"slope_over_the_undoped_band's": 1.0, "with_only_the_seven_nearest_put_down_to_the_array": 1.0, "with_the_array's_own_slowing": 0.99, "weight_kept_percent": 98, "on_the_dopant_percent": 0.6, "mostly_in_its_shell": "s", "on_the_replaced_atom_when_undoped_percent": 0.6}, "scattering_potential_for_electrons_eV_ang3": 170.0}, "LAK, a meta-GGA made for gaps and bonding": {"k_mesh": "3×3×3, through Γ", "spin": "It was run without spin.", "outcome": "Each dopant gives 1 free electron to the host's conduction band, or 2.8×10²⁰ cm⁻³.", "undoped_gap_eV": 2.002, "gap_change_eV": -0.007, "conduction_edge": {"shift_eV": -0.026, "weight_kept_percent": 99, "on_the_dopant_percent": 0.4}, "valence_edge": {"shift_eV": -0.019, "weight_kept_percent": 98, "on_the_dopant_percent": 0.1, "split_between": [{"shift_eV": -0.244, "weight_percent": 9}, {"shift_eV": 0.003, "weight_percent": 90}]}, "free_electrons": {"with_the_dopant": {"fermi_level_above_the_conduction_edge_eV": 0.62, "fermi_level_above_the_valence_edge_eV": 2.615, "absorption_edge's_rise_eV": 0.699, "optical_mass_in_electron_masses": 0.318, "unscreened_plasma_energy_eV": 1.1}, "undoped_in_a_uniform_background": {"gap_change_eV": 0.0, "fermi_level_above_the_conduction_edge_eV": 0.625, "absorption_edge's_rise_eV": 0.711, "optical_mass_in_electron_masses": 0.316, "unscreened_plasma_energy_eV": 1.1}, "undoped_with_rigid_bands": {"fermi_level_above_the_conduction_edge_eV": 0.625, "absorption_edge's_rise_eV": 0.711, "optical_mass_in_electron_masses": 0.316, "optical_mass_by_axis": {"across c": 0.325, "along c": 0.299}, "unscreened_plasma_energy_eV": 1.1, "states_at_the_fermi_level_per_eV_cm3": 8.5e+20}}, "band_at_the_fermi_surface": {"slope_over_the_undoped_band's": 0.99, "with_only_the_seven_nearest_put_down_to_the_array": 0.99, "with_the_array's_own_slowing": 0.99, "weight_kept_percent": 99, "on_the_dopant_percent": 0.7, "mostly_in_its_shell": "s", "on_the_replaced_atom_when_undoped_percent": 0.7}, "scattering_potential_for_electrons_eV_ang3": 150.0}, "no_result": {"HSE06": "It wasn't run in this cell."}, "agreement": "The methods agree on the number of free carriers. At the undoped lattice the gap changes by no more than 0.01 eV in r²SCAN and LAK, and narrows in TASK. Against the rigid bands', the optical mass changes by no more than 8% in r²SCAN, TASK and LAK."}, "run_times": ["PBEsol relaxation of a doped cell in VASP, 6 runs (72 atoms): 417 to 1,465 s each on 8 vCPUs (AMD EPYC, Intel Xeon).", "r²SCAN relaxation of a doped cell in VASP, 3 runs (72 to 144 atoms): 1,551 to 4,266 s each on 32 vCPUs (AMD EPYC, Intel Xeon).", "r²SCAN bands of the doped cell in VASP (144 atoms): 2,333 s on 32 vCPUs (AMD EPYC).", "r²SCAN bands of the undoped cell in VASP (144 atoms): 1,993 s on 32 vCPUs (AMD EPYC).", "r²SCAN bands of the undoped cell with carriers in a uniform background in VASP (144 atoms): 2,846 s on 32 vCPUs (AMD EPYC).", "TASK bands of the doped cell in VASP (144 atoms): 2,674 s on 32 vCPUs (AMD EPYC).", "TASK bands of the undoped cell in VASP (144 atoms): 6,818 s on 32 vCPUs (Intel Xeon).", "TASK bands of the undoped cell with carriers in a uniform background in VASP (144 atoms): 1,752 s on 32 vCPUs (AMD EPYC).", "LAK bands of the doped cell in VASP (144 atoms): 4,388 s on 32 vCPUs (AMD EPYC).", "LAK bands of the undoped cell in VASP (144 atoms): 3,394 s on 32 vCPUs (AMD EPYC).", "LAK bands of the undoped cell with carriers in a uniform background in VASP (144 atoms): 3,995 s on 32 vCPUs (AMD EPYC).", "r²SCAN stress of the doped cell in VASP (144 atoms): 5,105 s on 32 vCPUs (AMD EPYC).", "r²SCAN stress of the undoped cell in VASP (144 atoms): 5,364 s on 32 vCPUs (AMD EPYC)."]}